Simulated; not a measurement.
{"series": "Loss of PH3 from Al(PH3)Z3 as a neutral molecule, in the gas", "what_changes": "the ligand Z, which stays", "about": "These values are gathered from the members' own records, and the series may have further members that aren't given here. A pair of members is compared in the methods that have both. The methods disagree on it if two put it in opposite orders, each by more than any stated margin, and it's otherwise too close to tell if one is within that margin. Signs are counted likewise. A percentage is null where the mean size is within the margin. Agreement between methods doesn't show that they're right.", "quantities": [{"quantity": "the reaction's enthalpy at 298 K, in kJ/mol", "methods_and_checks": ["Single points, in Gaussian bases, on PBE0-D3(BJ) structures, with shared vibrational and spin–orbit terms. CCSD(T) is in a triple-zeta basis, with MP2's correction to quadruple zeta. A member may never have been made. The check that follows covers only the members that are marked as within it. On 25 measured binding enthalpies of neutral ligands (mostly CO on transition metals, and amines and ethers on group 13), ωB97M-V is off by a mean of 13 kJ/mol (12%), and misses the marks that were set beforehand."], "members": [{"member": "AlH3(PH3) (Z = H)", "note": "It's within the check.", "ωB97M-V": 54.6, "PBE0-D3(BJ)": 68.1, "r²SCAN-D4": 67.0, "ωB97M(2)": 55.1, "CCSD(T)": 55.3}, {"member": "AlMe3(PH3) (Z = Me)", "note": "It's within the check.", "ωB97M-V": 37.8, "PBE0-D3(BJ)": 47.6, "r²SCAN-D4": 45.0, "ωB97M(2)": 39.0, "CCSD(T)": 40.1}, {"member": "AlEt3(PH3) (Z = Et)", "note": "It's within the check.", "ωB97M-V": 43.2, "PBE0-D3(BJ)": 52.5, "r²SCAN-D4": 48.8, "ωB97M(2)": 43.6, "CCSD(T)": 44.9}, {"member": "AlF3(PH3) (Z = F)", "note": "It's within the check.", "ωB97M-V": 79.0, "PBE0-D3(BJ)": 88.3, "r²SCAN-D4": 87.0, "ωB97M(2)": 80.3, "CCSD(T)": 78.6}, {"member": "AlCl3(PH3) (Z = Cl)", "note": "It's within the check.", "ωB97M-V": 73.1, "PBE0-D3(BJ)": 85.6, "r²SCAN-D4": 80.3, "ωB97M(2)": 74.9, "CCSD(T)": 73.8}, {"member": "AlBr3(PH3) (Z = Br)", "note": "It's within the check.", "ωB97M-V": 71.8, "PBE0-D3(BJ)": 84.6, "r²SCAN-D4": 78.2, "ωB97M(2)": 73.8, "CCSD(T)": 74.0}], "agreement": {"margin": 4.0, "all methods": {"on_each_member's_sign": {"agree": 6, "disagree": 0}, "on_each_pair's_order": {"agree": 11, "disagree": 0, "too_close_to_tell": 4}}, "PBE0-D3(BJ) against ωB97M-V": {"on_each_member's_sign": {"agree": 6, "disagree": 0}, "on_each_pair's_order": {"agree": 12, "disagree": 0, "too_close_to_tell": 3}, "mean_difference": 11.2, "mean_absolute_difference_as_percent_of_the_mean_size": 18.7, "mean_absolute_difference_in_changes_between_members_as_percent_of_their_mean_size": 10.9}, "r²SCAN-D4 against ωB97M-V": {"on_each_member's_sign": {"agree": 6, "disagree": 0}, "on_each_pair's_order": {"agree": 13, "disagree": 0, "too_close_to_tell": 2}, "mean_difference": 7.8, "mean_absolute_difference_as_percent_of_the_mean_size": 13.0, "mean_absolute_difference_in_changes_between_members_as_percent_of_their_mean_size": 12.4}, "ωB97M(2) against ωB97M-V": {"on_each_member's_sign": {"agree": 6, "disagree": 0}, "on_each_pair's_order": {"agree": 14, "disagree": 0, "too_close_to_tell": 1}, "mean_difference": 1.2, "mean_absolute_difference_as_percent_of_the_mean_size": 2.0, "mean_absolute_difference_in_changes_between_members_as_percent_of_their_mean_size": 3.8}, "CCSD(T) against ωB97M-V": {"on_each_member's_sign": {"agree": 6, "disagree": 0}, "on_each_pair's_order": {"agree": 14, "disagree": 0, "too_close_to_tell": 1}, "mean_difference": 1.2, "mean_absolute_difference_as_percent_of_the_mean_size": 2.2, "mean_absolute_difference_in_changes_between_members_as_percent_of_their_mean_size": 6.1}}}, {"quantity": "the length of the bond that breaks, in Å", "methods_and_checks": ["Relaxed in PBE0-D3(BJ), in the DFT code. On 33 measured gas-phase bond lengths, PBE0-D3(BJ) is off by a mean of 0.009 Å (0.5%), and passes the marks that were set beforehand."], "members": [{"member": "AlH3(PH3) (Z = H)", "PBE0-D3(BJ)": 2.515}, {"member": "AlMe3(PH3) (Z = Me)", "PBE0-D3(BJ)": 2.581}, {"member": "AlEt3(PH3) (Z = Et)", "PBE0-D3(BJ)": 2.585}, {"member": "AlF3(PH3) (Z = F)", "PBE0-D3(BJ)": 2.49}, {"member": "AlCl3(PH3) (Z = Cl)", "PBE0-D3(BJ)": 2.474}, {"member": "AlBr3(PH3) (Z = Br)", "PBE0-D3(BJ)": 2.465}]}]}